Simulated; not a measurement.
{"formula": "YSc3C2S2", "space_group": "P3m1", "property": "electric field gradients and quadrupole couplings", "method": {"name": "r²SCAN", "program": "dft", "known_error": "In our tests on 74 crystals, 83 quadrupole couplings of various elements lay typically 10% from the measured ones, and within 25% four times in five, though small ones can be far off."}, "notes": ["The gradients are for atoms at rest. Vzz is the tensor's principal value of largest size. A coupling is the size of eQVzz/h, for the isotope's tabulated quadrupole moment Q (Stone, IAEA, INDC(NDS)-0833, 2021). A site's number counts its element's sites in the structure's order."], "caution": "The crystal's structure or ground state is in some doubt; see the notes after the results.", "values": {"sites": {"Y": {"Vzz_1e21_V_per_m2": -0.81, "asymmetry": 0.0}, "Sc1": {"Vzz_1e21_V_per_m2": 0.26, "asymmetry": 0.0, "Vzz_axis": "along c", "isotope": "45Sc", "quadrupole_coupling_size_MHz": 1.38, "highest_NQR_line_MHz": 0.296}, "Sc2": {"Vzz_1e21_V_per_m2": 0.37, "asymmetry": 0.0, "Vzz_axis": "along c", "isotope": "45Sc", "quadrupole_coupling_size_MHz": 1.94, "highest_NQR_line_MHz": 0.416}, "Sc3": {"Vzz_1e21_V_per_m2": 0.099, "asymmetry": 0.0, "Vzz_axis": "along c", "isotope": "45Sc", "quadrupole_coupling_size_MHz": 0.526, "highest_NQR_line_MHz": 0.113}, "C1": {"Vzz_1e21_V_per_m2": 0.24, "asymmetry": 0.0}, "C2": {"Vzz_1e21_V_per_m2": 0.41, "asymmetry": 0.0}, "S1": {"Vzz_1e21_V_per_m2": 1.43, "asymmetry": 0.0, "isotope": "33S", "quadrupole_coupling_size_MHz": 2.4, "highest_NQR_line_MHz": 1.2}, "S2": {"Vzz_1e21_V_per_m2": 2.25, "asymmetry": 0.0, "isotope": "33S", "quadrupole_coupling_size_MHz": 3.77, "highest_NQR_line_MHz": 1.89}}}, "structure": {"cell": {"a": 3.516, "c": 12.175}, "sites": [["Y", "1a", 0, 0, 0], ["Sc", "1a", 0, 0, 0.302], ["Sc", "1b", "1/3", "2/3", 0.5008], ["Sc", "1b", "1/3", "2/3", 0.7876], ["C", "1c", "2/3", "1/3", 0.4017], ["C", "1c", "2/3", "1/3", 0.8878], ["S", "1a", 0, 0, 0.6445], ["S", "1b", "1/3", "2/3", 0.1596]], "relaxed_in": "r²SCAN", "starting_structure": "a calculated one from the Open Quantum Materials Database"}, "ground_state": {"method": "r²SCAN", "program": "dft", "energy_above_hull_meV_per_atom": 40, "magnetic_order": "none"}, "notes_on_the_results": {"notes": ["The remaining notes are on the crystal's structure and ground state.", "In r²SCAN, a gap as narrow as this crystal's is often half the real one, or less."]}, "run_times": {"this_property": ["r²SCAN single point with electric field gradients, 2 runs (8 atoms): 13 s (1,800 k-points) and 17 s (3,703 k-points) on 16 vCPUs (AMD EPYC)."]}}